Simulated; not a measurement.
{"formula": "Ca3IrO6", "space_group": "R-3", "property": "dielectric response", "method": {"name": "r²SCAN finite displacements for the vibrations and the Born charges, by forces and Berry phases, and HSE06 perturbation theory for the electronic permittivity, at 0 K, in its magnetic order", "program": "dft", "known_error": "In our tests of this method on magnetic insulators in which HSE06 gave a value, most of them with a U, the electronic permittivity was typically 5% from the measured one (12 crystals, whose mean errors reached 10%), and the static one typically 7% (15, many measured at room temperature, whose mean errors reached 21%), but no tested crystal had a moment on a 4d or 5d metal."}, "notes": ["Perturbation theory here doesn't take r²SCAN with spin, so the electronic permittivity is HSE06's, on the same structure.", "The indices and the reflectance, at normal incidence, hold well below the gap and above the vibrations, and the polarisability is by Clausius and Mossotti's relation. A single permittivity is a mean over directions, and the single index and the reflectance follow from the mean electronic permittivity. The principal indices are listed lowest first, and the birefringence is their spread.", "Tensors have x along a and y in the plane of a and b, and a Born tensor is that of the atom at its site's listed position, with a row for each direction of the field. An element's sites are numbered in the structure's order.", "The listed frequencies are harmonic, at Γ and transverse, with each degenerate set given once. Stability away from Γ wasn't calculated.", "The values leave out spin–orbit coupling.", "The remaining notes are on the crystal's structure and ground state.", "With spin–orbit coupling a gap in r²SCAN is usually too narrow, so it needn't be nearer the real one than the gap without.", "The magnetic orders were compared without spin–orbit coupling, which is strong on Ir, and can change which is lowest.", "r²SCAN can choose the wrong magnetic order, or give one to a crystal that really has none."], "caution": "Some of these results are doubtful; see the notes after them.", "structure": {"cell": {"a": 9.363, "c": 10.912}, "sites": [["Ca", "18f", 0.042, 0.2697, 0.204], ["Ir", "3a", 0, 0, 0], ["Ir", "3b", 0, 0, 0.5], ["O", "18f", 0.027, 0.1786, 0.8956], ["O", "18f", 0.027, 0.1861, 0.4034]], "relaxed_in": "r²SCAN", "starting_structure": "a calculated one from the Open Quantum Materials Database"}, "values": {"static_permittivity": 12.0, "electronic_permittivity": 4.31, "ionic_permittivity": 7.69, "refractive_index": 2.08, "principal_refractive_indices": [2.024, 2.1, 2.1], "birefringence": 0.076, "reflectance_below_the_gap": 0.122, "electronic_polarisability_Å3_per_formula_unit": 17.3, "static_permittivity_tensor": [[12.5, 0, 0], [0, 12.5, 0], [0, 0, 11.0]], "electronic_permittivity_tensor": [[4.41, 0, 0], [0, 4.41, 0], [0, 0, 4.1]], "born_charges_e": [{"site": "Ca", "mean": 2.57, "tensor": [[2.27, -0.15, -0.17], [-0.1, 2.97, -0.18], [-0.58, 0.18, 2.46]]}, {"site": "Ir1", "mean": 6.02, "tensor": [[5.78, 0.06, 0], [-0.06, 5.78, 0], [0, 0, 6.48]]}, {"site": "Ir2", "mean": 6.16, "tensor": [[6.74, 0.1, 0], [-0.1, 6.74, 0], [0, 0, 5.0]]}, {"site": "O1", "mean": -2.29, "tensor": [[-1.82, 0.5, -0.52], [0.51, -2.86, 1.08], [-0.45, 1.06, -2.18]]}, {"site": "O2", "mean": -2.31, "tensor": [[-1.66, 0.57, -0.4], [0.55, -3.07, 1.0], [-0.27, 0.99, -2.19]]}], "infrared_active_frequencies_cm-1": [105, 112, 159, 191, 216, 234, 251, 269, 324, 342, 344, 362, 380, 390, 417, 436, 545, 562, 585, 595], "permittivity_that_each_adds": [0.04, 0.01, 0.16, 0.0, 0.39, 1.75, 0.4, 0.59, 0.03, 0.02, 0.05, 0.5, 0.09, 1.8, 0.06, 0.1, 0.19, 0.98, 0.38, 0.14], "other_optical_frequencies_cm-1": [185, 186, 199, 219, 227, 236, 259, 291, 292, 320, 392, 399, 404, 441, 568, 621, 706, 729], "highest_polar_longitudinal_frequency_cm-1": 722}, "ground_state": {"method": "r²SCAN", "program": "dft", "energy_above_hull_meV_per_atom": 0, "magnetic_order": "ferrimagnetic"}, "notes_on_the_results": {"notes": ["Of the 7.69 that the ions add to the mean permittivity, 1.80 comes from the vibration at 390 cm⁻¹ (kinetic energy 75% O and 16% Ir), 1.75 from that at 234 cm⁻¹ (74% Ca, 16% Ir and 11% O) and 0.98 from that at 562 cm⁻¹ (93% O). The lowest vibration that adds 0.1 or more is at 159 cm⁻¹ (70% Ca, 19% O and 11% Ir), and adds 0.16. The polar vibrations' mean frequency, weighted by what each adds and taken over inverse squares, is 301 cm⁻¹.", "The lowest optical vibration's kinetic energy is 66% Ir, 17% Ca and 17% O, and the highest one's 100% O.", "Where the gap without exact exchange is narrow or closed, as it is here, HSE06's electronic permittivity can be far off.", "The structure's symmetry forbids piezoelectricity.", "For comparison, the crystal was relaxed again and calculated wholly in PBEsol, with a U of 2.5 eV on Ir. Its volume there is 1.4% smaller. That gives a mean electronic permittivity of 6.04 and a static one of 13.9, with the lowest vibration at 103 cm⁻¹. That relaxation, and any run in PBEsol with phonons or Berry phases, count in this record's times, but not in its values.", "The remaining notes are on the crystal's structure and ground state.", "Its opposed Ir moments are equal, as in an antiferromagnet, and it counts as ferrimagnetic only because no symmetry relates their sites.", "Without a U, the gap in r²SCAN of a compound with moments on an open d shell can be several times too narrow."]}, "run_times": {"this_property": ["r²SCAN finite-difference Γ-point phonons with their ground state (20 atoms, 81 k-points, spin-polarised): 10 min on 16 vCPUs (AMD EPYC).", "r²SCAN single point with Berry-phase polarisation, 21 runs (20 atoms, 6×6×6 k-mesh, spin-polarised): 70 s to 4.2 min each on 16 vCPUs (AMD EPYC), summing to 67 min.", "HSE06 single point (20 atoms, 32 k-points, spin-polarised): 46 s on 16 vCPUs (AMD EPYC).", "HSE06 DFPT permittivity and Born charges with their ground state (20 atoms, 32 k-points, spin-polarised): 19 min on 32 vCPUs (AMD EPYC).", "PBEsol+U single point (20 atoms, 54 k-points, spin-polarised): 13 s on 4 vCPUs (AMD EPYC).", "PBEsol+U single point (20 atoms, 128 k-points, spin-polarised): 9 s on 16 vCPUs (AMD EPYC).", "PBEsol+U relaxation (20 atoms, 81 k-points, spin-polarised, 5 steps): 9 s on 16 vCPUs (AMD EPYC).", "PBEsol+U single point with band energies, 2 runs (20 atoms, 128 k-points, spin-polarised): 18 s (bands at 78 k-points) and 21 s (bands at 29 k-points) on 16 vCPUs (AMD EPYC).", "PBEsol+U DFPT Γ-point phonons, permittivity and Born charges with their ground state (20 atoms, 100 k-points, 360-point k-mesh for the field's response in a reduced basis, spin-polarised): 9.1 min on 32 vCPUs (AMD EPYC).", "Together these used 36 vCPU-hours."]}}